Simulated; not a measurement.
{"film": "RhAl", "face": "RhAl(110)", "precursor": "RhF6", "co_reactants": ["Al(N(CH3)2)3", "H2"], "about": "A calculated cycle of thermal atomic layer deposition (ALD), in growth on one face of the film itself, so it says nothing of nucleation on another material. Its values are calculated, and use a measurement only where they say so. The precursor and the process may never have been tried, and volatility wasn't calculated. * marks an adsorbed species, (g) a gas and (s) a solid. Formulas show which atoms are joined, and no multiple bonds.", "caveat": "In rev-vdW-DF2's tests of this slab with Cl, CO and an adatom, a finer k-mesh than the energies' moved an energy of adsorption by up to 0.04 eV (2.3%), a wider cell (where the site was the same) by 0.009 eV (0.5%), and more held layers by 0.06 eV (3.7%), where the percentages are of those energies' mean size.", "series": ["Thermal ALD on RhAl(110) with Al(N(CH3)2)3 and then H2, in which the metal's precursor changes", "Thermal ALD on RhAl(110) from RhF6, in which the co-reactant changes", "Thermal ALD from RhF6 and Al(N(CH3)2)3 and then H2, in which the film or its face changes"], "conditions": "RhF6 at 10 Pa for 2 s, then Al(N(CH3)2)3 at 100 Pa for 10 s, then H2 at 100 Pa for 10 s, each followed by 5 s in vacuum. Single Al(N(CH3)2)3 units are in equilibrium with larger molecules, which are taken to land as such units with no barrier.", "method": {"slab": "The slab was cut from the crystal at rev-vdW-DF2's lattice (a = 2.990 Å), and is 6.4 Å thick, with its lowest 50% of atoms held and Al and Rh outermost. In rev-vdW-DF2 it had the lowest surface energy of 8 endings of 5 low-index faces that aren't polar, each in its smallest cell, at chemical potentials midway between those of the film's equilibria with its two neighbouring solids.", "dft": "Plane-wave PAW DFT in our DFT code. Each adsorbed fragment and each step was calculated alone on a slab about 11 to 14 Å wide. Learned potentials proposed poses and paths, and rev-vdW-DF2 gave the structures and the adsorbates' harmonic vibrations. r²SCAN+rVV10, optB88-vdW and RPBE are single points on those. optB88-vdW is close kin to rev-vdW-DF2, so their agreement shows little. RPBE has no dispersion, and can leave a molecule unbound on those structures, which acts as a false barrier to its landing, so its kinetics means little for bulky precursors.", "network": "The steps were listed by rule: the loss of each ligand, the scissions of small fragments, chosen transfers of H and of ligands, and the ways to volatile products. A step outside that list may be faster. A metal complex or silane that any of our cycles doses is taken only in the pose in which it lands, even where a step makes it on the face. Some have a form that is lower by 0.2 to about 2 eV, so such a step can be far too slow. A larger ligand breaks down only by the one or two routes that a rough search with the learned potential PET-MAD found easiest, and takes H in one order. That choice matters: for one Ru precursor, adding other cycles' carbon fragments cut the growth 7 to 600 times, and the precursor's own deposition thousands of times. The co-reactant by itself runs on all this cycle's steps, which depend on the precursor's ligands, so its own deposit, and whether growth counts as self-limited, can differ greatly between cycles on one face.", "rates": "Harmonic transition-state theory, on the adsorbates' own modes less a saddle's lowest, with those under 50 cm⁻¹ raised to that, and ideal gases with their full entropy. There's no tunnelling, and equivalent paths count once. Diffusion and a molecule's landing in its adsorbed state are assumed to have no barrier. An atom joins or leaves a solid, with no barrier, as a bare adatom. On a flat face a lone one usually lies well above the solid, so the last ligand may leave more easily at a real step or island. A metal atom can also do so with one of the face's O, as at a kink, and in a further run with one halogen. Either can give etching, which may or may not be real. Where DFT's layers of a compound film's own elements, or of Al or Zn, gather into islands, atoms also pass straight between those and the solids, which can speed etching as well as growth, though a step's values are a lone adatom's. Other atoms first have to leave theirs.", "simulation": "Our own mean-field rate equations, with 15 sites a nm² and nothing fitted to measurements, ran from the clean face for up to 100 cycles. Residues can go on building up for thousands, so even a growth that isn't marked as still changing may later fall, or stop. By-products never return, one with a metal, Si or B but no C or H leaves no faster than its vapour pressure in that functional allows (where it isn't also a reactant, and the calculated solids and 100 Pa of O2 can make it up; RPBE's is often many powers of ten above the others', and can give false etching), and the face keeps its structure. In a cycle, residues stay on top and block the face, and a solid that their chemical potentials favour is only noted. The precursor was also run by itself, on the steps that all its cycles on this face share, and once more with its metal's carbides, nitrides, oxides and phosphides free to grow and one atomic layer of the film within reach. Any carbon of its own can also become graphite, with no barrier, in a third such run, and in no other. In those three its own O, and its N except on a nitride, are crowded as its other fragments are. No other solid has a surface of its own, so the model can miss the growth of an oxide that ends a real window. The cycles ended sooner only where they repeated exactly, or were very slow to integrate. Any others are marked as still changing if their deposit varied by over 5% plus 0.005 atoms a nm² in the last 30, unless they swing. A swing's mean can depend on the time steps. The metal and each calculated compound of the film's two elements can grow, with no barrier to nucleation or to mixing, though a bare metal atom reaches a compound only through its pure solid, and one atomic layer of the earlier film can react in each cycle, or in the whole of a reactant's run by itself. Many windows rest on that depth. Bare foreign adatoms that are under 1e-20 a site name no solid, unless the face also holds islands of them, or bare carbon chains.", "crowding": "A fragment's binding weakens as in DFT's layers of it, or of one with the same two or more atoms other than H, and steeply beyond the densest, which a small cell can make too sharp for a large ligand. Any other, and NH3, is raised by the layer's spreading pressure times its van der Waals footprint, and if it's volatile by at most its binding. Any attraction in DFT's layers is left out, unless single atoms gather into islands. A gas with a calculated vapour pressure counts as volatile above 1e-4 Pa, a sharp switch that can itself start or stop the growth. Only this cycle's own layers lend their curves, so another cycle on this face may crowd the same fragment differently. A molecule that may lie on top of the layer takes almost no room, so one that evaporates slowly can pile up past a layer. A metal complex's saddle is raised as its reactants are, and any other by the mean of its two sides. There are no hydrogen bonds between unlike species, so NH3 and H2O are hindered too much. In 5678 of our rev-vdW-DF2 calculations of a fragment or a saddle in a layer of another, made after this rule was chosen, the mean rise was 0.52 eV, and 0.80 eV by this rule, whose mean error was 0.50 eV (77% of the rises' mean size). 40% of those layers were of O, CO, Cl or F, and 75% on pure metals. A full layer can jam, since a step's products need their whole size in it, which can give a false lack of growth. Growth can be very sensitive to those sizes: making one residue 7% smaller cut one cycle's a hundredfold, and giving fragments that differ only in H their own sizes, in place of one, moved some onsets by over 200 K, in several functionals alike. The model also assumes that H crowds only H, that bare metal atoms crowd only each other, that a co-reactant's own O, N, halogen, Si, B, Al or Zn species crowd only each other (but for O beside a halide or oxide precursor), and that all the rest crowd each other. In DFT's layers those groups do crowd each other. The assumption stands in for a real layer's defects and for reactions on top of it, so the groups' amounts can add up to more than a real face holds. One further run has a single group. Where a layer was calculated in two cells, and its lone fragment binds more strongly in the wider one than in the narrower, that gain is left out, as is any smaller repulsion."}, "checks_against_measurements": ["This model missed our pass mark against published processes (70% of each outcome right, and temperatures within 50 K, better than guessing their median and 75% in order). So did an earlier version, whose cases guided its changes. It ran at its own doses, on flat faces, and is fitted to no case, but wasn't built blind to any. Growth counted, self-limited or not, at any temperature that the paper tried, unless one foreign solid stayed favoured. The figures are rev-vdW-DF2's. Its new cases are too few for a pass. Of 6 processes that grew the metal, it grew it in 3, but all of those are just old cases with one more dose. In 6 that grew an oxide or a nitride, it grew no metal, but nothing else either. For 7 precursors, its temperatures of decomposition were a mean 219 K from the published ones (42% of the absolute temperature; +162 K with its sign), or 120 K (23%; +40 K) if their carbon can become graphite, against 85 K for guessing their median. Many of the published ones are only upper bounds, and one is disputed. On the old cases, which are no test of the changes, it grew the metal in 19 of the 24 that did (RPBE in 4, and rev-vdW-DF2 in 2 if every adsorbate crowds every other), and wrongly in 3 of the 11 that didn't. It was off by 78 K (16%; +58 K) in 18 lowest reported temperatures of growth, against 47 K for guessing, and by 267 K (50%; +255 K) in 8 of decomposition, or 126 K (24%; +37 K) with graphite, against 86 K. Temperatures outside 50 to 650 °C count as those ends, and without graphite 9 of the 15 precursors didn't decompose below 650 °C. Most of the processes that grew the metal burn the ligands of Ru, Rh or Ir, and none confirms the model's growth from a chloride, or of a silicide or an aluminide.", "Against the tabulated enthalpies of 26 whole reactions of 12 precursors (halides, carbonyls and RuO₄), for each molecule of precursor, the mean absolute error was 1.57 eV (47% of the mean size) in rev-vdW-DF2, 1.59 (47%) in r²SCAN+rVV10, 1.94 (57%) in optB88-vdW and 1.76 (52%) in RPBE. Every one was too far uphill in every method, so the methods' spread doesn't show this error. VASP repeated three of them in all but RPBE, and was a further 0.05 to 0.36 eV uphill (2% to 13% of the error). In rev-vdW-DF2, 93 differences between them of over 0.3 eV (5.1 on average) were 15% off, and 95% had the right sign. So rev-vdW-DF2 missed our pass mark (0.5 eV and 15%). For 3 that burn two precursors' ligands, the mean absolute error was 5.53 eV (8.9% of the mean size) in rev-vdW-DF2, 4.46 (7.1%) in r²SCAN+rVV10, 5.67 (9.1%) in optB88-vdW and 4.88 (7.8%) in RPBE. So rev-vdW-DF2 missed our pass mark (the same).", "Against 15 barriers of small molecules on Ru, Rh, Ir and NiAl, derived from measurements (three are those of functionals that match molecular beams, one of them RPBE), the mean absolute error was 0.41 eV (46% of the mean size) in rev-vdW-DF2, 0.50 (55%) in r²SCAN+rVV10, 0.35 (39%) in optB88-vdW and 0.16 (18%) in RPBE. On average rev-vdW-DF2 put the 7 from the gas 0.56 eV (77%) too low, the 5 splittings on the surface 0.29 eV (31%) too low and the 3 recombinations 0.28 eV (22%) too high. In rev-vdW-DF2, 29 differences between them of over 0.2 eV (0.87 on average) were 58% off, and 86% had the right sign. So rev-vdW-DF2 missed our pass mark (0.2 eV and 25%, with differences under 50% off and 85% right in sign). RPBE met it. Trends between faces are barely tested. No measured case had a halogen, a precursor or a large ligand, or was on Mo or a silicide.", "Against 9 binding energies of H, O and small molecules on Ru, Rh and Ir, derived from measurements, the mean absolute error was 0.33 eV (29% of the mean size) in rev-vdW-DF2, 0.49 (43%) in r²SCAN+rVV10, 0.33 (29%) in optB88-vdW and 0.29 (25%) in RPBE. In rev-vdW-DF2, all of them were too strong. RPBE's error is mostly that of NH₃ and two alkanes, which it binds too weakly or not at all. In rev-vdW-DF2, 7 differences between them of over 0.2 eV (0.61 on average) were 25% off, and 100% had the right sign. So rev-vdW-DF2 missed our pass mark (0.2 eV and 25%, with differences under 50% off and 85% right in sign). Trends between faces are barely tested. No measured case had a halogen, a precursor or a large ligand, or was on Mo or a compound."], "this_network": {"fragments": 71, "steps": {"with a saddle": 106, "with no saddle on their lowest proposed path": 2, "with an estimated top": 5, "dropped, since a fragment of theirs falls apart by itself": 2}, "layers": 16}, "how_steps_are_given": "Each functional's list is the reaction energy and the barrier (electronic, in eV), and log10 of the rate constant per second at 200, 300 and 400 °C. All are for the bare face, and count from reactants that lie apart, so crowding changes them. A rate is the constant times each reactant's coverage, and a landing's is for one site at its dose's pressure. The bonds and the prefactor are rev-vdW-DF2's, and the prefactor goes with the electronic barrier at 300 °C. The lists of fastest steps rank only scissions, chosen transfers and desorption, and not additions or most other reverse steps, which may be faster.", "cycle": {"simulation": "rev-vdW-DF2's at 350 °C", "outcome": "growth; a dose converts or removes nearly all of the main solid within reach, so the amounts may depend on that assumed depth; the deposit rises steeply with a longer dose of Al(N(CH3)2)3, to several layers", "its mean cycle's balance for each Rh atom, to two figures, without traces but with side reactions, which an endless supply of gas can make huge": "0.22 [Al(N(CH3)2)3]2(g) + 2 Al(N(CH3)2)3(g) + 5 RhF6(g) + H2(g) → 0.13 Rh2Al5(s) + 0.53 RhAl(s) + 0.21 Rh(s) + 0.64 Al(N(CH3)2)2F(g) + 0.22 Al(N(CH3)2)F2(g) + 2.9 RhF5(g) + 1.1 RhF4(g) + 0.36 AlF(g) + 0.28 HN(CH3)2(g) + 4.5 CH3NCH2(g) + 0.17 C2H4(g) + 0.27 C2H2(g) + 1.1 HCN(g) + 0.18 CH4(g) + 9.6 HF(g)", "doubt": "For its gases to leave at 350 °C, the model's crowding has to weaken their binding: RhF5's by at least 5.0 eV and RhF4's by at least 4.1 eV. On a real face they may stay, or react in another way.", "route": "One closed route along that cycle's net flows, for one unit of RhAl. Others run beside it, so its net reaction needn't be the balance.", "net": {"reaction": "Al(N(CH3)2)3(g) + RhF6(g) + 3/2 H2(g) → RhAl(s) + 3 CH3NCH2(g) + 6 HF(g)", "electronic energy, and free energy at 200, 300 and 400 °C with each gas at 1 bar, in eV": {"rev-vdW-DF2": [-5.08, -9.3, -10.14, -10.99], "r²SCAN+rVV10": [-4.86, -9.08, -9.92, -10.76], "optB88-vdW": [-4.57, -8.79, -9.63, -10.47], "RPBE": [-5.98, -10.19, -11.04, -11.88]}, "agreement": "The functionals agree on the sign at 300 °C, where they differ by up to 1.41 eV, or 14% of its mean size.", "by_other_methods": {"about": "Enthalpy at 298 K, partly from measurement. The gases and the solid's free atoms are in each method, in Gaussians, with rev-vdW-DF2's vibrations. The atoms condense by their elements' measured enthalpies of sublimation (CRC Handbook, 2000), and a compound forms from its elements in rev-vdW-DF2. It has no spin–orbit coupling, whose lowering of a heavy atom would put deposition further downhill. No rate or simulation uses it. Against the tabulated enthalpies of 12 reductions of gaseous halides and oxides by H₂, the mean absolute error was 0.46 eV (20% of the mean size) in ωB97M-V, 0.55 (23%) in ωB97M(2) and 0.35 (15%) in CCSD(T). So ωB97M-V missed our pass mark (0.5 eV and 15%). On the 26 reactions by which the slabs' methods were checked, the mean absolute error was 0.72 eV (21% of the mean size) in ωB97M-V, 0.85 (25%) in ωB97M(2) and 0.32 (9.4%) in CCSD(T). On the 3 that burn ligands, the mean absolute error was 1.68 eV (2.7% of the mean size) in ωB97M-V, 1.68 (2.7%) in ωB97M(2) and 0.32 (2.1%) in CCSD(T) (on the 1 that gave a value). No scored case had Rh or Ir.", "enthalpy_at_25_°C_eV": {"CCSD(T)": -8.77, "ωB97M-V": -8.41, "ωB97M(2)": -7.67}}}, "doses": [{"dose": "RhF6", "sum": "RhF6(g) → Rh(s) + 6 F*", "steps": [{"step": "RhF6(g) → RhF6*", "rev-vdW-DF2": [-5.4, 0.0, 3.7, 3.7, 3.7], "r²SCAN+rVV10": [-6.0, 0.0, 3.7, 3.7, 3.7], "optB88-vdW": [-5.74, 0.0, 3.7, 3.7, 3.7], "RPBE": [-4.34, 0.0, 3.7, 3.7, 3.7]}, {"step": "RhF6* → RhF5* + F*", "note": "Its lowest proposed path had no saddle. Any further barrier is the height of a pose on that path over the lowest one.", "rev-vdW-DF2": [-3.31, 0.0, 13.0, 13.1, 13.1], "r²SCAN+rVV10": [-3.48, 0.0, 13.0, 13.1, 13.1], "optB88-vdW": [-3.47, 0.0, 13.0, 13.1, 13.1], "RPBE": [-3.27, 0.0, 13.0, 13.1, 13.1], "log10_prefactor": 13.1}, {"step": "RhF5* → RhF4* + F*", "rev-vdW-DF2": [-1.76, 0.02, 12.4, 12.4, 12.5], "r²SCAN+rVV10": [-1.57, 0.08, 11.7, 11.8, 12.0], "optB88-vdW": [-1.79, 0.02, 12.3, 12.4, 12.4], "RPBE": [-1.5, 0.04, 12.2, 12.2, 12.3], "bonds_at_the_saddle": "Rh–F 2.70 Å", "log10_prefactor": 12.6}, {"step": "RhF4* → RhF3* + F*", "note": "In DFT further bonds parted beyond its top.", "rev-vdW-DF2": [9.1, 10.2, 10.9], "r²SCAN+rVV10": [0.67, 0.67, 7.4, 8.7, 9.7], "optB88-vdW": [0.63, 0.63, 7.8, 9.0, 9.9], "RPBE": [0.25, 0.25, 11.9, 12.3, 12.6], "bonds_at_the_saddle": "Rh–F 3.02 Å", "log10_prefactor": 14.6}, {"step": "RhF3* → RhF2* + F*", "rev-vdW-DF2": [-0.9, 7.5, 8.4, 9.1], "r²SCAN+rVV10": [-0.85, 0.3, 9.7, 10.2, 10.6], "optB88-vdW": [-0.99, 8.2, 9.0, 9.5], "RPBE": [-0.88, 0.59, 6.6, 7.7, 8.5], "bonds_at_the_saddle": "Rh–F 2.15 Å", "log10_prefactor": 12.9}, {"step": "RhF2* → RhF* + F*", "note": "In DFT further bonds parted beyond its top.", "rev-vdW-DF2": [0.16, 0.46, 8.6, 9.5, 10.1], "r²SCAN+rVV10": [0.25, 0.61, 7.0, 8.2, 8.9], "optB88-vdW": [0.19, 0.39, 9.4, 10.1, 10.6], "RPBE": [-0.01, 0.42, 9.1, 9.9, 10.4], "bonds_at_the_saddle": "Rh–F 2.41 Å", "log10_prefactor": 13.5}, {"step": "RhF* → Rh* + F*", "rev-vdW-DF2": [-0.54, 0.41, 8.3, 9.0, 9.6], "r²SCAN+rVV10": [-0.56, 0.35, 8.9, 9.5, 10.0], "optB88-vdW": [-0.63, 0.38, 8.6, 9.3, 9.8], "RPBE": [-0.52, 0.5, 7.3, 8.2, 8.9], "bonds_at_the_saddle": "Rh–F 2.50 Å", "log10_prefactor": 12.6}, {"step": "Rh* → Rh(s)", "reaction_energy_eV": {"rev-vdW-DF2": -1.04, "r²SCAN+rVV10": -1.07, "optB88-vdW": -0.93, "RPBE": -0.76}}]}, {"dose": "Al(N(CH3)2)3", "sum": "Rh(s) + Al(N(CH3)2)3(g) → RhAl(s) + 3 CH3NCH2(g) + 3/2 H2(g)", "steps": [{"step": "Al(N(CH3)2)3(g) → Al(N(CH3)2)3*", "rev-vdW-DF2": [-2.69, 0.0, 1.7, 3.3, 4.4], "r²SCAN+rVV10": [-2.9, 0.0, 0.6, 2.4, 3.6], "optB88-vdW": [-2.85, 0.0, 1.0, 2.7, 3.9], "RPBE": [-0.83, 0.0, 4.8, 4.8, 4.7]}, {"step": "Al(N(CH3)2)3* → Al(N(CH3)2)2* + N(CH3)2*", "rev-vdW-DF2": [-0.05, 0.59, 7.1, 8.2, 8.9], "r²SCAN+rVV10": [-0.08, 0.61, 6.8, 8.0, 8.8], "optB88-vdW": [0.08, 0.61, 6.8, 7.9, 8.8], "RPBE": [0.06, 8.5, 9.4, 10.0], "bonds_at_the_saddle": "Al–N 3.06 Å", "log10_prefactor": 13.3}, {"step": "Al(N(CH3)2)2* → Al(N(CH3)2)* + N(CH3)2*", "rev-vdW-DF2": [0.41, 0.77, 6.1, 7.5, 8.5], "r²SCAN+rVV10": [0.31, 0.7, 6.8, 8.1, 9.0], "optB88-vdW": [0.82, 5.6, 7.0, 8.1], "RPBE": [0.2, 0.62, 7.7, 8.8, 9.6], "bonds_at_the_saddle": "Al–N 2.64 Å", "log10_prefactor": 14.3}, {"step": "Al(N(CH3)2)* → Al* + N(CH3)2*", "rev-vdW-DF2": [0.8, 1.16, -0.5, 1.6, 3.0], "r²SCAN+rVV10": [0.86, 1.26, -1.6, 0.7, 2.3], "optB88-vdW": [0.84, 1.18, -0.7, 1.4, 2.9], "RPBE": [1.44, 1.75, -6.8, -3.7, -1.4], "bonds_at_the_saddle": "Al–N 2.66 Å", "log10_prefactor": 11.7}, {"step": "N(CH3)2* → CH3NCH2* + H*", "times": "3", "rev-vdW-DF2": [-0.07, 0.59, 7.7, 8.6, 9.3], "r²SCAN+rVV10": [-0.07, 0.58, 7.8, 8.7, 9.3], "optB88-vdW": [0.02, 0.69, 6.6, 7.7, 8.5], "RPBE": [0.06, 0.69, 6.6, 7.7, 8.5], "bonds_at_the_saddle": "C–H 1.56 Å", "log10_prefactor": 13.8}, {"step": "CH3NCH2* → CH3NCH2(g)", "times": "3", "rev-vdW-DF2": [1.34, 1.34, 4.5, 6.8, 8.4], "r²SCAN+rVV10": [1.48, 1.48, 3.0, 5.6, 7.4], "optB88-vdW": [1.32, 1.32, 4.7, 7.0, 8.6], "RPBE": [0.33, 0.33, 13.0, 13.1, 13.1], "log10_prefactor": 18.5}, {"step": "2 H* → H2*", "times": "3/2", "rev-vdW-DF2": [0.47, 0.48, 7.8, 8.9, 9.7], "r²SCAN+rVV10": [0.49, 0.49, 7.6, 8.8, 9.6], "optB88-vdW": [0.48, 8.0, 9.1, 9.9], "RPBE": [0.43, 8.3, 9.3, 10.0], "bonds_at_the_saddle": "H–H 1.18 Å", "log10_prefactor": 13.2}, {"step": "H2* → H2(g)", "times": "3/2", "rev-vdW-DF2": [0.52, 0.52, 9.4, 10.3, 10.9], "r²SCAN+rVV10": [0.71, 0.71, 7.3, 8.5, 9.4], "optB88-vdW": [0.41, 0.41, 10.5, 11.2, 11.6], "RPBE": [0.3, 0.3, 11.7, 12.1, 12.5], "log10_prefactor": 14.8}, {"step": "4/13 Rh(s) + Al* → 1/13 Rh4Al13(s)", "times": "13/4", "reaction_energy_eV": {"rev-vdW-DF2": -0.19, "r²SCAN+rVV10": -0.28, "optB88-vdW": -0.17, "RPBE": -0.42}}, {"step": "1/9 Rh4Al13(s) → 4/9 RhAl(s) + Al*", "times": "9/4", "reaction_energy_eV": {"rev-vdW-DF2": -0.41, "r²SCAN+rVV10": -0.37, "optB88-vdW": -0.43, "RPBE": -0.18}}]}, {"dose": "H2", "sum": "3 H2(g) + 6 F* → 6 HF(g)", "steps": [{"step": "H2(g) → H2*", "times": "3", "rev-vdW-DF2": [-0.52, 0.0, 5.8, 5.7, 5.7], "r²SCAN+rVV10": [-0.71, 0.0, 5.8, 5.7, 5.7], "optB88-vdW": [-0.41, 0.0, 5.8, 5.7, 5.7], "RPBE": [-0.3, 0.0, 5.8, 5.7, 5.7]}, {"step": "H2* + F* → HF* + H*", "times": "3", "rev-vdW-DF2": [0.61, 0.66, 5.5, 6.8, 7.7], "r²SCAN+rVV10": [0.73, 0.76, 4.5, 6.0, 7.0], "optB88-vdW": [0.69, 0.74, 4.7, 6.1, 7.1], "RPBE": [0.46, 0.64, 5.9, 7.1, 7.9], "bonds_at_the_saddle": "H–H 1.94 Å, H–F 0.98 Å", "log10_prefactor": 12.7}, {"step": "F* + H* → HF*", "times": "3", "rev-vdW-DF2": [1.09, 1.17, 0.3, 2.4, 4.0], "r²SCAN+rVV10": [1.22, 1.32, -1.3, 1.2, 2.9], "optB88-vdW": [1.14, 1.23, -0.4, 1.9, 3.5], "RPBE": [0.88, 1.17, 0.3, 2.4, 4.0], "bonds_at_the_saddle": "F–H 1.12 Å", "log10_prefactor": 12.8}, {"step": "HF* → HF(g)", "times": "6", "rev-vdW-DF2": [0.24, 0.24, 11.4, 11.7, 11.9], "r²SCAN+rVV10": [0.26, 0.26, 11.1, 11.5, 11.7], "optB88-vdW": [0.26, 0.26, 11.2, 11.5, 11.8], "RPBE": [0.1, 0.1, 12.9, 12.9, 13.0], "log10_prefactor": 13.8}]}]}, "competing_reactions": {"fastest_steps_of_each_reactant_and_ligand": {"RhF6*": [{"step": "Al(N(CH3)2)2* + RhF6* → Al(N(CH3)2)2F* + RhF5*", "note": "Its top isn't a converged saddle, but is held where a learned potential's was. In DFT further bonds parted beyond its top.", "rev-vdW-DF2": [-4.14, 0.0, 13.0, 13.1, 13.1], "r²SCAN+rVV10": [-4.36, 0.0, 13.0, 13.1, 13.1], "optB88-vdW": [-4.34, 0.0, 13.0, 13.1, 13.1], "RPBE": [-4.0, 0.0, 13.0, 13.1, 13.1], "log10_prefactor": 13.1}, {"step": "Al(N(CH3)2)3* + RhF6* → Al(N(CH3)2)3F* + RhF5*", "note": "Its top isn't a converged saddle, but is held where a learned potential's was. In DFT further bonds parted beyond its top.", "rev-vdW-DF2": [-3.72, 0.0, 13.0, 13.1, 13.1], "r²SCAN+rVV10": [-4.07, 0.0, 13.0, 13.1, 13.1], "optB88-vdW": [-3.81, 0.0, 13.0, 13.1, 13.1], "RPBE": [-3.11, 0.0, 13.0, 13.1, 13.1], "log10_prefactor": 13.1}, {"step": "RhF6* → RhF5* + F*", "values": "as above"}, {"step": "RhF6* → RhF6(g)", "rev-vdW-DF2": [5.4, 5.4, -41.4, -31.5, -24.6], "r²SCAN+rVV10": [6.0, 6.0, -47.8, -36.8, -29.1], "optB88-vdW": [5.74, 5.74, -45.1, -34.6, -27.2], "RPBE": [4.34, 4.34, -30.2, -22.3, -16.7], "log10_prefactor": 15.9}], "Al(N(CH3)2)3*": [{"step": "Al(N(CH3)2)3* + RhF6* → Al(N(CH3)2)3F* + RhF5*", "values": "as above"}, {"step": "Al(N(CH3)2)3* → Al(N(CH3)2)2* + N(CH3)2*", "values": "as above"}, {"step": "Al(N(CH3)2)3* → Al(N(CH3)2)3(g)", "rev-vdW-DF2": [2.69, 2.69, -9.0, -4.1, -0.7], "r²SCAN+rVV10": [2.9, 2.9, -11.2, -6.0, -2.3], "optB88-vdW": [2.85, 2.85, -10.7, -5.5, -1.9], "RPBE": [0.83, 0.83, 10.8, 12.2, 13.1], "log10_prefactor": 19.5}], "H2*": [{"step": "H2* → 2 H*", "rev-vdW-DF2": [-0.47, 0.01, 13.0, 13.1, 13.1], "r²SCAN+rVV10": [-0.49, 0.0, 13.0, 13.1, 13.1], "optB88-vdW": [0.03, 13.0, 13.1, 13.1], "RPBE": [-0.43, 0.02, 13.0, 13.1, 13.1], "bonds_at_the_saddle": "H–H 1.18 Å", "log10_prefactor": 13.2}, {"step": "H2* → H2(g)", "values": "as above"}, {"step": "H2* + F* → HF* + H*", "values": "as above"}], "N(CH3)2*": [{"step": "N(CH3)2* → CH3NCH2* + H*", "values": "as above"}]}, "the_precursor_alone": {"about": "One dose and purge of the precursor on the clean face at 400 °C, in rev-vdW-DF2's simulation.", "gases_given_off_less_taken_up_per_nm2": {"RhF6(g)": -17, "RhF5(g)": 12, "RhF4(g)": 3.1, "AlF(g)": 0.78, "AlF3(g)": 0.56}, "left_on_each_nm2": {"F*": 15, "AlF3*": 4.8, "Rh*": 0.52}, "doubt": "For its gases to leave at 400 °C, the model's crowding has to weaken their binding: RhF5's by at least 4.8 eV and RhF4's by at least 3.9 eV. On a real face they may stay, or react in another way.", "one_of_its_routes": "RhF6(g) → RhF5(g) + F*", "steps": [{"step": "RhF6(g) → RhF6*", "values": "as above"}, {"step": "RhF6* → RhF5* + F*", "values": "as above"}, {"step": "RhF5* → RhF5(g)", "rev-vdW-DF2": [7.18, 7.18, -59.2, -46.0, -36.8], "r²SCAN+rVV10": [7.86, 7.86, -66.5, -52.0, -41.9], "optB88-vdW": [7.57, 7.57, -63.4, -49.5, -39.7], "RPBE": [6.04, 6.04, -47.0, -36.0, -28.2], "log10_prefactor": 17.1}]}, "by_thermodynamics": {"about": "Each reactant's most favourable overall reaction by itself or with the film, whatever its rate, among the calculated solids and this network's gases, by rev-vdW-DF2's free energy at 300 °C.", "RhF6": {"reaction": "2 RhAl(s) + RhF6(g) → 2 AlF3(s) + 3 Rh(s)", "electronic energy, and free energy at 200, 300 and 400 °C with each gas at 1 bar, in eV": {"rev-vdW-DF2": [-16.15, -14.95, -14.73, -14.5], "r²SCAN+rVV10": [-17.1, -15.91, -15.68, -15.45], "optB88-vdW": [-16.87, -15.68, -15.45, -15.22], "RPBE": [-13.9, -12.7, -12.48, -12.25]}, "agreement": "The functionals agree on the sign at 300 °C, where they differ by up to 3.20 eV, or 22% of its mean size."}, "Al(N(CH3)2)3": {"reaction": "4 RhAl(s) + [Al(N(CH3)2)3]2(g) → 6 AlN(s) + 4 Rh(s) + 3 C(s) + 9 CH4(g)", "electronic energy, and free energy at 200, 300 and 400 °C with each gas at 1 bar, in eV": {"rev-vdW-DF2": [-10.12, -15.53, -16.48, -17.41], "r²SCAN+rVV10": [-10.77, -16.17, -17.12, -18.06], "optB88-vdW": [-11.02, -16.42, -17.38, -18.31], "RPBE": [-9.38, -14.78, -15.74, -16.67]}, "agreement": "The functionals agree on the sign at 300 °C, where they differ by up to 1.64 eV, or 10% of its mean size."}, "H2": "none"}, "decomposition_in_the_gas": {"method": "Single points in Gaussian bases in our DFT code, on PBE0-D3(BJ) structures, for the single steps that a search with the learned potential OrbMol-v2 found likeliest. Saddles have transition-state theory's rates, and bonds that break without one a ceiling, from rejoining at every collision. The rates are for 10 Pa of the vapour in 100 Pa of N2, and are forward ones alone, so less is lost where the products rejoin. Surfaces, chains and routes of several steps aren't counted, and can be far faster. Against 5 measured rates of silanes' and aluminium alkyls' eliminations at high pressure, the rates were off by a mean factor of 18.1 in ωB97M-V, 19.8 in PBE0-D3(BJ) and 86.0 in r²SCAN-D4. As free-energy barriers, in ωB97M-V, 8 differences between them of over 0.2 eV (0.68 on average) were 29% off, and 100% had the right sign. So ωB97M-V missed our pass mark (tenfold, with differences under 50% off and 85% right in sign). No transition metal's rate was checked, nor the slowing at low pressure. These rates aren't in the simulation.", "RhF6": {"fastest_at_400_°C": "RhF6 → RhF5 + F", "doubts": ["The total lacks RhF6 → RhF4 + F2, which has no rate but may be faster."], "log10 of a ceiling on the calculated channels' forward rate per second at 200, 300 and 400 °C": {"ωB97M-V": [-1.2, 1.2, 2.8], "PBE0-D3(BJ)": [-3.8, -0.8, 1.2], "r²SCAN-D4": [-11.2, -6.3, -3.1], "ωB97M(2)": [-4.0, -0.9, 1.1], "CCSD(T)": [-1.9, 0.7, 2.3]}}, "Al(N(CH3)2)3": {"fastest_at_400_°C": "Al(N(CH3)2)3 → AlH(N(CH3)2)2 + CH3NCH2", "doubts": ["These are the rates of the route through single Al(N(CH3)2)3 alone, and neither the vapour's rate nor a ceiling on it: at 300 °C it's mostly oligomers, which may decompose far faster by themselves.", "Some of these results are doubtful; see the notes after them."], "log10 of the calculated channels' forward rate per second at 200, 300 and 400 °C": {"ωB97M-V": [-10.5, -5.0, -1.2], "PBE0-D3(BJ)": [-9.6, -4.3, -0.5], "r²SCAN-D4": [-8.3, -3.2, 0.4], "ωB97M(2)": [-10.5, -5.0, -1.2], "CCSD(T)": [-10.8, -5.3, -1.4]}, "notes_on_the_results": {"doubts": ["The splitting of Al2(N(CH3)2)6 isn't counted as decomposition. In ωB97M-V, under 0.1% of the formula units in 10 Pa are single Al(N(CH3)2)3 at 100 °C, and 16.8% at 400 °C. The total lacks their reactions with each other, and the oligomers' own channels."]}}, "H2": {"fastest_at_400_°C": "H2 → 2 H", "log10 of a ceiling on the calculated channels' forward rate per second at 200, 300 and 400 °C": {"ωB97M-V": [-39.8, -31.6, -25.8], "PBE0-D3(BJ)": [-38.0, -30.1, -24.5], "r²SCAN-D4": [-39.4, -31.3, -25.6], "ωB97M(2)": [-39.8, -31.6, -25.8], "CCSD(T)": [-40.2, -31.9, -26.1]}}}}, "simulated_growth": {"about": "Simulated every 25 °C. Growth is the metal's atoms a nm² in the last cycle, and counts from 0.15. It's unlimited, as in chemical vapour deposition, if it's over 30 or if a dose of the precursor by itself still deposits over a quarter as much after 200 to 1,900 s of it, on the shared steps, which lack any traps or routes that this cycle's add. That deposit may then still be changing, by tenfold or more. What one reactant deposits otherwise is named at about that share, and etching is a net loss of the metal. Such rates assume an endless supply of gas. Self-limited growth needn't be saturated, since the cycle may clear the residues that stop a reactant by itself. A window is where growth is self-limited, the metal's share of the deposit is within 9 at.% of the film's, the precursor doesn't go on depositing with its residues, and no foreign solid is named. One is named only if it's favoured at the end of every dose (in unlimited growth, of the precursor's), among the elements and the incomplete set of compounds, nearly all binary, that were calculated. The face also has to hold over one atom a nm² of each of its foreign elements, even if only in whole ligands, so a solid may be favoured within a window too. Of several, the one that gains most for each of its atoms is named, though another may be more stable. Where the cycles swing, and no solid passes that test in all of them, one that passes it in over half of them is named. Wherever growth passed those tests as self-limited, up to five cycles were also run with the precursor's dose 100 times as long, and likewise with that of any co-reactant with Al or Zn. The precursor's part of a deposit is its metal, and that co-reactant's is all the rest. Unless that part was then under 4.5 atoms a nm², or under 7.5 times the usual growth, whole runs followed with the dose 10 and 100 times as long, and one that swings gives its mean. A rise from one length to the next is steep if each usual dose's length adds over 0.15 atoms a nm², and over a quarter of the usual growth. Growth doesn't count as self-limited where that part passes 45 atoms a nm² (80 for the precursor on a metal, with a co-reactant of Si or B, or with one of Al or Zn where the precursor alone deposits under 0.15) with or after a steep rise, even if it then levels off. Where the hundredfold dose gave under 45, but over 13.5 and over 22.5 times the usual growth, a dose 1,000 times as long was run too, which counts only if its own rise is steep. All those runs start from the clean face, which a longer dose can poison sooner, so a rise can be missed. The amounts are given up to 400 °C, and not for the further runs. All four functionals put every checked deposition from a halide, a carbonyl or RuO4 too far uphill, by about half of its enthalpy's mean size, so a lack of growth, or etching, may be false even where they agree.", "doubt": "AlF or AlF3 or RhF4 or RhF5 leaves as fast as its vapour pressure in the model allows at 75 to 100 and 375 to 500 °C in rev-vdW-DF2; 150 to 200 and 450 to 650 °C in r²SCAN+rVV10; 125 to 175 and 400 to 550 °C in optB88-vdW. That rate is an upper bound, and the pressure can be several powers of ten off, so any etching, onset or end of growth there is unsure. At 350 to 375 °C in rev-vdW-DF2; 375 to 400 °C in r²SCAN+rVV10; 375 to 400 °C in optB88-vdW the cycles don't settle, but swing, and their mean is given. Such swings need the model's uniform layer, and may not be real. In rev-vdW-DF2 at 350 to 400 °C a dose converts or removes nearly all of the main solid in the one layer within reach, so with a deeper reach it might go on. Near or below the simulated amounts of F*, DFT's layers rebuild the face or react, so their saturation is unsure, and a real face may go on reacting.", "rev-vdW-DF2": {"outcomes": {"50 to 100 °C": "self-limited growth, off the film's composition, with solid AlF3 favoured", "125 to 150 °C": "no growth of RhAl, with solid AlF3 favoured", "175 to 300 °C": "self-limited growth, off the film's composition, with solid AlF3 favoured", "325 °C": "self-limited growth, off the film's composition", "350 °C": "growth; a dose converts or removes nearly all of the main solid within reach, so the amounts may depend on that assumed depth; the deposit rises steeply with a longer dose of Al(N(CH3)2)3, to several layers", "375 to 425 °C": "growth, off the film's composition; a dose converts or removes nearly all of the main solid within reach, so the amounts may depend on that assumed depth; the co-reactant by itself, from the clean face, goes on depositing its own metal", "450 to 550 °C": "the cycles deposit an excess of the co-reactant's metal, off the film's composition; a dose converts or removes nearly all of the main solid within reach, so the amounts may depend on that assumed depth; the co-reactant by itself, from the clean face, goes on depositing its own metal", "575 to 600 °C": "the cycles deposit an excess of the co-reactant's metal, off the film's composition; a dose converts or removes nearly all of the main solid within reach, so the amounts may depend on that assumed depth", "625 to 650 °C": "the cycles deposit an excess of the co-reactant's metal, off the film's composition; a dose converts or removes nearly all of the main solid within reach, so the amounts may depend on that assumed depth; the co-reactant by itself, from the clean face, goes on depositing its own metal"}, "°C": [100, 150, 200, 250, 300, 350, 400], "Rh in a cycle": [0.35, 0.017, 0.68, 1.6, 2.4, 2.6, 4.5], "Al in a cycle": [0, 0, 0, 0, 0.079, 3.1, 9.8], "Rh from the precursor alone": [0, 0, 0, 0, 0, 0, 0], "atoms from Al(N(CH3)2)3 alone, in one dose after a long exposure of the clean face": [0, 0, 0, 0.0083, 0.05, 0.55, 3.9], "atoms a nm² in a cycle with longer doses of Al(N(CH3)2)3": {"350 °C": {"times as long": [1, 10, 100], "Rh": [2.6, 4.3, 4.2], "Al": [3.1, 18, 56]}}, "still_changing_in_the_last_cycle": "50 °C", "where_the_layer_swings_from_cycle_to_cycle_so_that_the_last_ones'_mean_is_given": "350 to 375 and 450 °C"}, "r²SCAN+rVV10": {"outcomes": {"50 to 350 °C": "self-limited growth, off the film's composition, with solid AlF3 favoured", "375 °C": "self-limited growth, off the film's composition; a dose converts or removes nearly all of the main solid within reach, so the amounts may depend on that assumed depth", "400 °C": "self-limited growth; a dose converts or removes nearly all of the main solid within reach, so the amounts may depend on that assumed depth", "425 to 525 °C": "growth, off the film's composition; a dose converts or removes nearly all of the main solid within reach, so the amounts may depend on that assumed depth; the co-reactant by itself, from the clean face, goes on depositing its own metal", "550 °C": "the cycles deposit an excess of the co-reactant's metal, off the film's composition; a dose converts or removes nearly all of the main solid within reach, so the amounts may depend on that assumed depth; the co-reactant by itself, from the clean face, goes on depositing its own metal", "575 to 650 °C": "self-limited growth, off the film's composition; a dose converts or removes nearly all of the main solid within reach, so the amounts may depend on that assumed depth"}, "°C": [100, 150, 200, 250, 300, 350, 400], "Rh in a cycle": [0.91, 1.7, 0.75, 2.0, 2.8, 3.2, 3.1], "Al in a cycle": [0, 0, 0, 0, 0, 0.085, 2.8], "Rh from the precursor alone": [0, 0, 0, 0, 0, 0, 0], "atoms from Al(N(CH3)2)3 alone, in one dose after a long exposure of the clean face": [0, 0, 0, 0, 0.0086, 0.032, 0.31], "where_the_layer_swings_from_cycle_to_cycle_so_that_the_last_ones'_mean_is_given": "375 to 500 °C"}, "optB88-vdW": {"outcomes": {"50 °C": "no growth of RhAl, with solid AlF3 favoured", "75 to 100 °C": "self-limited growth, off the film's composition, with solid AlF3 favoured", "125 °C": "self-limited growth, off the film's composition", "175 °C": "no growth of RhAl, with solid AlF3 favoured", "200 °C": "self-limited growth, with solid C favoured", "225 to 350 °C": "self-limited growth, off the film's composition, with solid AlF3 favoured", "375 °C": "self-limited growth, off the film's composition; a dose converts or removes nearly all of the main solid within reach, so the amounts may depend on that assumed depth", "400 to 450 °C": "growth, off the film's composition; a dose converts or removes nearly all of the main solid within reach, so the amounts may depend on that assumed depth; the co-reactant by itself, from the clean face, goes on depositing its own metal", "475 °C": "self-limited growth, off the film's composition; a dose converts or removes nearly all of the main solid within reach, so the amounts may depend on that assumed depth", "500 °C": "the cycles deposit an excess of the co-reactant's metal, off the film's composition; a dose converts or removes nearly all of the main solid within reach, so the amounts may depend on that assumed depth", "525 to 650 °C": "self-limited growth, off the film's composition; a dose converts or removes nearly all of the main solid within reach, so the amounts may depend on that assumed depth"}, "°C": [100, 150, 200, 250, 300, 350, 400], "Rh in a cycle": [0.35, 1.2, 1.8, 0.95, 1.9, 2.2, 2.8], "Al in a cycle": [0, 1.2, 1.8, 0, 0.012, 0.31, 5.3], "Rh from the precursor alone": [0, 0, 0, 0, 0, 0, 0], "atoms from Al(N(CH3)2)3 alone, in one dose after a long exposure of the clean face": [0, 0, 0, 0.023, 0.0091, 0.23, 1.6], "atoms a nm² in a cycle with longer doses of Al(N(CH3)2)3": {"375 °C": {"times as long": [1, 10, 100], "Rh": [2.6, 2.6, 2.9], "Al": [4.1, 6.5, 8.3]}}, "where_the_film_loses_almost_only_Al,_which_can't_last": "175 °C", "where_the_layer_swings_from_cycle_to_cycle_so_that_the_last_ones'_mean_is_given": "375 to 450 and 500 °C", "at_50_°C_where_the_cycles_give_no_growth": {"left_on_each_nm2": {"AlF3*": 4.8, "RhF4*": 2.3, "CH3NC*": 1.9, "F*": 0.12}, "most_limiting_step": "RhF3* → RhF2* + F*, in the dose and purge of H2. Its barrier on the bare face is 0.45 eV. Made ten times faster both ways, it raises the growth a few cycles later from 0.12 to 0.19, the most of 8 tried that pile up no residue. Over the last 20 of 200 more cycles the mean growth is 0.18 with that haste, and 0.11 without."}}, "RPBE": {"outcomes": {"50 to 125 °C": "no growth of RhAl, with solid AlF3 favoured", "150 to 175 °C": "self-limited growth, off the film's composition, with solid AlF3 favoured", "200 to 650 °C": "self-limited growth, off the film's composition"}, "°C": [100, 150, 200, 250, 300, 350, 400], "Rh in a cycle": [0, 0.2, 1.2, 1.9, 2.2, 2.3, 2.3], "Al in a cycle": [0, 0, 0, 0, 0, 0, 0], "Rh from the precursor alone": [0, 0, 0, 0, 0, 0, 0], "at_125_°C_where_the_cycles_give_no_growth": {"left_on_each_nm2": {"F*": 4.8, "Rh*": 0.28}, "most_limiting_step": "H2* + F* → HF* + H*, in the dose and purge of H2. Its barrier on the bare face is 0.64 eV. Made ten times faster both ways, it raises the growth a few cycles later from 0.012 to 0.25, the most of 10 tried that pile up no residue. Over the last 20 of 200 more cycles the mean growth is 0.26 with that haste, and 0.012 without."}}, "rev-vdW-DF2, if every adsorbate crowds every other": {"50 to 250 °C": "no growth of RhAl, with solid AlF3 favoured", "275 to 650 °C": "self-limited growth, off the film's composition"}, "rev-vdW-DF2, if a metal atom can join or leave the film with one halogen, as at a kink": {"50 to 100 °C": "self-limited growth, off the film's composition, with solid AlF3 favoured", "125 to 150 °C": "no growth of RhAl, with solid AlF3 favoured", "175 to 300 °C": "self-limited growth, off the film's composition, with solid AlF3 favoured", "325 °C": "self-limited growth, off the film's composition", "350 °C": "growth; a dose converts or removes nearly all of the main solid within reach, so the amounts may depend on that assumed depth; the deposit rises steeply with a longer dose of Al(N(CH3)2)3, to several layers", "375 to 425 °C": "growth, off the film's composition; a dose converts or removes nearly all of the main solid within reach, so the amounts may depend on that assumed depth; the co-reactant by itself, from the clean face, goes on depositing its own metal", "450 to 550 °C": "the cycles deposit an excess of the co-reactant's metal, off the film's composition; a dose converts or removes nearly all of the main solid within reach, so the amounts may depend on that assumed depth; the co-reactant by itself, from the clean face, goes on depositing its own metal", "575 to 600 °C": "the cycles deposit an excess of the co-reactant's metal, off the film's composition; a dose converts or removes nearly all of the main solid within reach, so the amounts may depend on that assumed depth", "625 to 650 °C": "the cycles deposit an excess of the co-reactant's metal, off the film's composition; a dose converts or removes nearly all of the main solid within reach, so the amounts may depend on that assumed depth; the co-reactant by itself, from the clean face, goes on depositing its own metal"}}, "one_simulated_cycle": {"about": "The mean of the last 27 of the 100 cycles, which swing, of rev-vdW-DF2's simulation at 350 °C, on each nm². Only the largest amounts are given.", "doses": [{"dose": "RhF6", "gases_given_off_less_taken_up": {"RhF6(g)": -13, "RhF5(g)": 7.6, "RhF4(g)": 3.0, "AlF(g)": 0.92, "AlF3(g)": 0.013}, "left_after_its_purge": {"F*": 16, "AlF3*": 4.6, "Rh*": 0.33}, "change_in_solids": {"Rh(s)": 5.3, "RhAl(s)": -2.4, "Rh2Al5(s)": -0.17}}, {"dose": "Al(N(CH3)2)3", "gases_given_off_less_taken_up": {"CH3NCH2(g)": 12, "H2(g)": 10, "Al(N(CH3)2)3(g)": -5.3, "HCN(g)": 2.3, "Al(N(CH3)2)2F(g)": 1.7, "C2H2(g)": 0.69, "HN(CH3)2(g)": 0.69}, "left_after_its_purge": {"F*": 14, "AlF3*": 4.2, "Al*": 1.3, "Al(N(CH3)2)*": 0.49, "C2*": 0.44, "Rh*": 0.29}, "change_in_solids": {"Rh(s)": -1.5, "RhAl(s)": 0.83, "Rh2Al5(s)": 0.34}}, {"dose": "H2", "gases_given_off_less_taken_up": {"HF(g)": 25, "H2(g)": -13, "C2H4(g)": 0.44, "CH3NCH2(g)": 0.13, "AlHF2(g)": 0.057}, "left_after_its_purge": {"Al*": 1.3, "AlF*": 0.42, "AlF2*": 0.34, "Rh*": 0.25, "AlF3*": 0.16}, "change_in_solids": {"Rh(s)": -3.2, "RhAl(s)": 2.9, "Rh2Al5(s)": 0.16}}]}, "simulated_window_up_to_400_°C": {"rev-vdW-DF2": "none", "r²SCAN+rVV10": "400 °C", "optB88-vdW": "150 °C", "RPBE": "none", "agreement": "The functionals disagree on whether there is one.", "rev-vdW-DF2, if every adsorbate crowds every other": "none", "rev-vdW-DF2, if a metal atom can join or leave the film with one halogen, as at a kink": "none", "solids_within_a_cycle": "At 350 °C, in most or all of the last cycles, rev-vdW-DF2 favours solid AlF3 after RhF6, by 1.16 eV an atom; and AlF3 after Al(N(CH3)2)3, by 1.87 eV an atom. The model keeps such atoms on top, for another dose to remove, so a real film may be less pure, or that solid.", "self-limited growth, without the window's other conditions": {"rev-vdW-DF2": "50 to 100 and 175 to 325 °C", "r²SCAN+rVV10": "50 to 400 °C", "optB88-vdW": "75 to 150 and 200 to 375 °C", "RPBE": "150 to 400 °C"}}}